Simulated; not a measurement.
{"formula": "BaY2O2", "space_group": "I4/mmm", "property": "phonon spectrum", "method": {"name": "harmonic phonons by finite displacements in r²SCAN+rVV10", "program": "Our DFT code for the forces and phonopy 4.13 for the interpolation, with our own scripts for the force constants and sums", "known_error": "In our tests of r²SCAN, 11 of 136 crystals with a measured structure had an imaginary mode, and in 7 crystals whose lowest mode was at 20i to 73i cm⁻¹, VASP's lay within 9 cm⁻¹ of it."}, "notes": ["The force constants are from frozen waves at 10 distinct wavevectors, on a superlattice that is at least 11 Å across. The softest waves were calculated again with more k-points.", "The electrons are smeared by 0.15 eV, which weakens any anomaly that comes from the Fermi surface.", "The zone's boundary is listed only where a wave doubles the cell.", "In a metal an imaginary mode can depend on the functional: in our test on a compound without moments, one of about 70i cm⁻¹ in r²SCAN was a real 75 in PBEsol.", "The k-points can move a metal's low modes far: in our tests a denser mesh raised one by half in one metal, and made a large imaginary one real in another.", "The dispersion's lines are in the reciprocal axes of the conventional cell, and run from Γ up to the wave that doubles the primitive cell. A point with * is interpolated, which is least sure for the lowest branches, and can make a real mode imaginary.", "A negative frequency is an imaginary one.", "Wavevectors q are in the reciprocal axes of the conventional cell."], "caution": "Some of these results are doubtful; see the notes after them.", "structure": {"cell": {"a": 3.961, "c": 18.321}, "sites": [["Ba", "2a", 0, 0, 0], ["Y", "4e", 0, 0, 0.3063], ["O", "4d", 0, 0.5, 0.25]], "relaxed_in": "r²SCAN+rVV10", "starting_structure": "a calculated one from the Alexandria database"}, "values": {"has_imaginary_modes": true, "most_imaginary_frequency_cm-1": -25, "most_imaginary_at": "q = (1/2, 0, 0)", "highest_frequency_cm-1": 581, "optical_frequencies_at_gamma_cm-1": [35, 35, 81, 173, 173, 218, 293, 357, 375, 375, 504, 504], "frequencies_at_zone_boundary_cm-1": {"q = (1/2, 0, 1/2)": [-25, 65, 76, 90, 94, 138, 138, 227, 228, 318, 318, 442, 443, 504, 505], "q = (0, 0, 1)": [21, 21, 27, 27, 57, 62, 173, 173, 218, 289, 369, 376, 376, 505, 505], "q = (1/2, 1/2, 0)": [59, 78, 79, 133, 137, 158, 158, 266, 268, 292, 292, 349, 349, 580, 580]}, "dispersion_cm-1": {"(ζ, 0, 0)": {"ζ = 0": [0, 0, 0, 35, 35, 81, 173, 173, 218, 293, 357, 375, 375, 504, 504], "ζ = 1/4*": [10, 38, 58, 75, 89, 93, 163, 200, 219, 296, 347, 398, 431, 485, 517], "ζ = 1/2": [-25, 65, 76, 91, 93, 138, 138, 227, 228, 318, 319, 442, 443, 504, 505], "ζ = 3/4*": [10, 56, 58, 64, 89, 95, 163, 201, 218, 296, 352, 398, 432, 485, 518], "ζ = 1": [21, 21, 27, 27, 57, 62, 173, 173, 218, 289, 369, 376, 376, 505, 505]}, "(ζ, ζ, 0)": {"ζ = 0": [0, 0, 0, 35, 35, 81, 173, 173, 218, 293, 357, 375, 375, 504, 504], "ζ = 1/8*": [24, 32, 39, 55, 76, 87, 169, 189, 218, 293, 353, 372, 421, 487, 520], "ζ = 1/4": [50, 51, 62, 73, 93, 130, 165, 223, 232, 294, 339, 363, 438, 505, 549], "ζ = 3/8*": [60, 70, 75, 107, 122, 150, 163, 255, 256, 293, 311, 354, 379, 563, 572], "ζ = 1/2": [59, 78, 79, 133, 137, 158, 158, 266, 268, 292, 292, 349, 349, 580, 580]}, "(0, 0, ζ)": {"ζ = 0": [0, 0, 0, 35, 35, 81, 173, 173, 218, 293, 357, 375, 375, 504, 504], "ζ = 1/4*": [6, 6, 17, 34, 34, 79, 173, 173, 218, 292, 358, 375, 375, 504, 504], "ζ = 1/2": [12, 12, 32, 32, 33, 76, 173, 173, 218, 290, 362, 375, 375, 505, 505], "ζ = 3/4*": [18, 18, 29, 29, 47, 69, 173, 173, 218, 289, 367, 375, 375, 505, 505], "ζ = 1": [21, 21, 27, 27, 57, 62, 173, 173, 218, 289, 369, 376, 376, 505, 505]}}, "density_of_states": {"bin_width_cm-1": 40, "percent_of_modes": [5, 20, 9, 8, 5, 9, 3, 8, 6, 6, 4, 3, 5, 5, 2], "percent_imaginary": 0.8}, "mean_frequency_cm-1": null, "zero_point_energy_meV_per_atom": null, "vibrational_entropy_J_per_K_mol_atoms": null, "isochoric_heat_capacity_J_per_K_mol_atoms": null}, "ground_state": {"method": "r²SCAN+rVV10", "program": "our DFT code", "energy_above_hull_meV_per_atom": 85, "magnetic_order": "none"}, "notes_on_the_results": {"notes": ["There are imaginary modes at 2 of the 10 wavevectors that were calculated. The lowest calculated mode is 25i cm⁻¹ at q = (1/2, 0, 0). It has 100% of its kinetic energy on Ba, and moves the atoms mostly perpendicular to c. Ba moves furthest. So the crystal, as calculated, would distort at 0 K, unless zero-point motion prevents it. Heat can make such a structure stable, which harmonic phonons can't show.", "The sums over the modes don't count as values, since they need every mode to be real. With every imaginary mode, which is 0.8% of all, taken as a real one of the same size, the sums over the zone give a mean frequency of 237 cm⁻¹, a zero-point energy of 44.2 meV per atom, and at 298 K an entropy of 31.4 and a heat capacity of 21.6 J/(K·mol of atoms). The lowest gap in the spectrum runs from 268 to 289 cm⁻¹.", "It's calculated as a metal, without LO–TO splitting, so if the real crystal has a gap, the top of each band of modes may be too low."]}, "run_times": {"this_property": ["Our DFT code, r²SCAN+rVV10 single point (5 atoms, 1,024 k-points): 19 s on 4 vCPUs (Intel Xeon).", "Our DFT code, r²SCAN+rVV10 single point, 47 runs: from 8 s (5 atoms, 3,200 k-points) to 6.5 min (10 atoms, 1,600 k-points) on 16 vCPUs (Intel Xeon), summing to 85 min.", "phonopy, phonon spectrum and thermal properties from given force constants (5 atoms): 1 s on 4 vCPUs (AMD EPYC).", "phonopy, phonon density of states from given force constants (5 atoms): 1 s on 4 vCPUs (AMD EPYC).", "phonopy, phonon dispersion from given force constants (5 atoms): 1 s on 4 vCPUs (AMD EPYC).", "Together these used 23 vCPU-hours."]}}